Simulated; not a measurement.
{"step": "Ni(iPr-dad)2* → Ni(iPr-dad)* + iPr-dad*", "covered_by": "N(CH3)2*, 2 in the cell, or 1.3 a nm²", "abbreviations": {"iPr-dad": "1,4-diisopropyl-1,4-diazabutadiene, C8H16N2"}, "face": "NiSi(111)", "about": "Part of a network of reactions for the thermal atomic layer deposition of NiSi on itself. The slab was cut from the crystal at rev-vdW-DF2's lattice (a = 5.156, b = 3.364, c = 5.600 Å), and is 8.2 Å thick, with its lowest 57% of atoms held and Ni and Si outermost. In rev-vdW-DF2 it had the lowest surface energy, by only 1 to 3%, of 39 endings of 9 low-index faces that aren't polar, each in its smallest cell, at chemical potentials midway between those of the film's equilibria with its two neighbouring solids. In rev-vdW-DF2's tests of this slab with Cl, CO and an adatom, a finer k-mesh than the energies' moved an energy of adsorption by up to 0.01 eV (0.8%), a wider cell (where the site was the same) by 0.009 eV (0.7%), and more held layers by 0.03 eV (2.3%), where the percentages are of those energies' mean size.", "method": "Plane-wave PAW DFT in our DFT code. rev-vdW-DF2 made the structures and vibrations, from starts that learned potentials proposed, and r²SCAN+rVV10, optB88-vdW and RPBE are single points on those structures. optB88-vdW is close kin to rev-vdW-DF2, so their agreement shows little. RPBE has no dispersion, so it binds large fragments too weakly, to the slab and to each other. A star marks what is adsorbed. Energies are electronic, with no zero-point energy unless they say so. PET-MAD ran with D3 dispersion. The slab is Ni56Si64, with its lowest 68 atoms held, in a cell of 1.54 nm² by 30 Å, with a dipole correction. Its k-mesh is 2×2 shifted for structures and 3×3 shifted for energies, which are extrapolated from a Gaussian smearing of 0.2 eV. Each energy had a search for lower electronic states. rev-vdW-DF2's also tested for a magnet, and the other methods have spin only where it found one. In a bond or a structure the slab's atoms are marked (s) and the layer's (l), and z is from the slab's highest atom under the layer alone. Atoms count as bonded within 1.22 times the sum of their covalent radii plus 0.1 Å, and hollows of different stacking aren't told apart. Wavenumbers are with the slab held still, so by the reduced mass the stretch of a bond to one of its atoms is too low, by up to about half where that atom is much the lighter. The layer is held still too, so the stretch of a heavy atom's bond to one of its light atoms can be several times too low. The layer's copies are spectators, and whatever the equation names is added to them. Every structure has that same count, which stay whole on the slab but are arranged anew, and its energy is taken against the layer alone, as its own search arranged it, which needn't be the lowest way. What is added can squeeze the spectators into the rest of a small cell, which can cost more than on a wide face at this coverage. Only a metal atom that is added, bare or in a complex, may bond to spectators, and not if one of its ligands is their like. Any other bond to one counts as another species, and so as another step. Whether such a layer would form, or last at a process's temperature, isn't tested here. Each reactant and product is at its lowest found, in a cell of its own with the whole layer. But Ni(iPr-dad)2* was sought by landing the free molecule, so a lower form may lie behind a barrier. A path may pass through such a form, and the values still count from the given one.", "the_layer_alone_in_rev-vdW-DF2": {"copies_by_their_bonds": {"N to 1 Si": 2}}, "search": "The learned potential PET-MAD began 64 scans, tried tops in 96 further arrangements of the spectators, and refined the lowest. DFT tried 3 of its lowest paths, and a lower one may exist. Moves between sites, of the spectators too, are taken to be faster than the step.", "known_errors": ["Against 15 barriers of small molecules on Ru, Rh, Ir and NiAl, derived from measurements (three are those of functionals that match molecular beams, one of them RPBE), the mean absolute error was 0.41 eV (46% of the mean size) in rev-vdW-DF2, 0.50 (55%) in r²SCAN+rVV10, 0.35 (39%) in optB88-vdW and 0.16 (18%) in RPBE. On average rev-vdW-DF2 put the 7 from the gas 0.56 eV (77%) too low, the 5 splittings on the surface 0.29 eV (31%) too low and the 3 recombinations 0.28 eV (22%) too high. In rev-vdW-DF2, 29 differences between them of over 0.2 eV (0.87 on average) were 58% off, and 86% had the right sign. So rev-vdW-DF2 missed our pass mark (0.2 eV and 25%, with differences under 50% off and 85% right in sign). RPBE met it. Trends between faces are barely tested. No measured case had a halogen, a precursor or a large ligand, or was on Mo or a silicide.", "In all 26 whole reactions that were checked against tabulated enthalpies (of metal halides, carbonyls and RuO₄), all four methods put the way from the gaseous precursor to the film too far uphill, by a mean 1.6 to 1.9 eV a molecule (47% to 57% of the mean size). Their spread doesn't show this error, and how it's shared among the steps is unknown.", "That check is of clean faces. Among spectators only two values were checked, water's binding among O on Ru and CO's barrier to burning among O on Rh (with 0.44 of a layer, against the measured 0.5), and the mean absolute error was 0.18 eV (20% of the mean size) in rev-vdW-DF2, 0.33 (37%) in r²SCAN+rVV10, 0.18 (21%) in optB88-vdW and 0.27 (30%) in RPBE. These are too few for a pass.", "A lower arrangement may exist. A fragment that is no step's reactant has seldom had such a start.", "Of 161 random states and tops on covered faces, a search twice as long from another seed found one lower by over 0.1 eV for 29 (18%), by 1.12 eV at most, and only a higher one for 25. It found one for 1 of the 2 that had none.", "In 14 random cases with no spin in the narrower cells, VASP's r²SCAN+rVV10 gave the saddles' heights over their two ends within 0.008 eV of this program's on average (1.0% of their mean size), and 0.04 eV at worst."], "outcome": "The top is a saddle that was converged on DFT's forces, with a negative curvature along its mode. DFT relaxations from its two sides gave the structures before and after it. Those could stop at 0.05 eV/Å, so either may be a shelf and no true minimum. It's the highest point of a path of several stages, not all of which DFT followed. The reactants are still whole on both sides of this saddle, so it only changes how they're bound. A further search went on from there towards the products, and its top lies 0.35 eV lower in rev-vdW-DF2.", "top_above_the_reactants_eV": {"covered": {"rev-vdW-DF2": 0.87, "r²SCAN+rVV10": 0.52, "optB88-vdW": 0.78, "RPBE": 1.63, "range": "1.11 eV, 117% of their mean size (0.35 eV without RPBE)"}}, "top_above_the_free_molecule_eV": {"covered": {"rev-vdW-DF2": -0.81, "r²SCAN+rVV10": -1.36, "optB88-vdW": -1.19, "RPBE": 2.26, "range": "3.62 eV, 258% of their mean size (0.55 eV without RPBE)", "signs": "differ, but only by RPBE's"}, "clean": {"rev-vdW-DF2": -1.93, "r²SCAN+rVV10": -2.17, "optB88-vdW": -2.13, "RPBE": 0.63}}, "rise_of_the_top_from_the_clean_face_eV": {"rev-vdW-DF2": 1.12, "r²SCAN+rVV10": 0.81, "optB88-vdW": 0.94, "RPBE": 1.63, "range": "0.82 eV, 73% of their mean size (0.31 eV without RPBE)", "signs": "agree"}, "rates": {"about": "By transition-state theory, at kT/h over the highest in free energy of the top and the two sides, with no tunnelling, diffusion or count of equivalent paths. Where two fragments meet, a constant is per site, and is to be multiplied by both coverages. The adsorbate's atoms vibrate harmonically on a rigid slab, with imaginary modes and those under 50 cm⁻¹ raised to that, which understates the entropy of what is loosely bound. They leave out the layer's own vibrations and the entropy of its arrangements. The products apart have no energy here, so no rise to them is counted.", "°C": [200, 300, 400], "forward": {"rev-vdW-DF2_zero_point_change_to_the_top_eV": -0.03, "rev-vdW-DF2_prefactor_over_the_top_at_300_°C_per_s": "3.3e+11", "log10_rate_constant_per_s": {"rev-vdW-DF2": [2.5, 4.1, 5.3], "r²SCAN+rVV10": [6.3, 7.2, 7.9], "optB88-vdW": [3.4, 4.9, 5.9], "RPBE": [-5.6, -2.6, -0.5], "range": [11.9, 9.8, 8.4], "range_without_RPBE": [3.8, 3.1, 2.6]}}, "from_the_gas": {"about": "Of an ideal gas that is trapped at every collision, and then either leaves or takes this step, on 15 sites a nm². It assumes a free way to where the path begins, which may be a ready hole in the layer, so the real chance may be orders of magnitude lower.", "collisions_per_site_and_s_at_10_Pa": [4400.0, 4000.0, 3700.0], "log10_chance_per_collision_if_the_way_in_is_free": {"rev-vdW-DF2": [-0.3, -1.4, -2.3], "r²SCAN+rVV10": [0.0, 0.0, 0.0], "optB88-vdW": [0.0, 0.0, -0.1], "RPBE": [-32.7, -28.4, -25.3], "range": [32.7, 28.4, 25.3], "range_without_RPBE": [0.3, 1.4, 2.3]}}}, "in_rev-vdW-DF2": {"apart": {"Ni(iPr-dad)2*": "C to 1 Si"}, "along_the_path": {"before": {"eV_against_the_top_on_the_structures_mesh": -0.14, "parting_Ni1–N17_Å": 1.88, "bonded": "N to 1 Si"}, "top": {"eV_against_the_top_on_the_structures_mesh": 0.0, "parting_Ni1–N17_Å": 1.99, "bonded": "N to 1 Si"}, "after": {"eV_against_the_top_on_the_structures_mesh": -0.58, "parting_Ni1–N17_Å": 2.1, "bonded": "Ni to 1 Ni and 3 Si; N to 1 Si (×2)"}}, "at_the_top": {"bonds_to_the_slab_Å": {"N12–Si(s)": [1.92]}, "own_bonds_Å": {"C2–C6": 1.52, "C6–C8": 1.52, "Ni1–N12": 2.11, "C6–N12": 1.52, "N12–C13": 1.44, "C13–C15": 1.36, "Ni1–N17": 1.99, "C15–N17": 1.38, "N17–C18": 1.49, "C18–C20": 1.52, "C18–C24": 1.53, "C28–C32": 1.53, "C32–C34": 1.53, "Ni1–N38": 1.91, "C32–N38": 1.47, "N38–C39": 1.32, "C39–C41": 1.41, "Ni1–N43": 2.02, "C41–N43": 1.32, "N43–C44": 1.48, "C44–C46": 1.53, "C44–C50": 1.54}, "bader_charge_e": -0.58, "bader_charges_e": {"Ni1": 0.84, "C2": 0.02, "C6": 0.28, "C8": 0.01, "N12": -1.28, "C13": 0.23, "C15": 0.37, "N17": -1.05, "C18": 0.34, "C20": 0.01, "C24": 0.0, "C28": 0.01, "C32": 0.33, "C34": 0.02, "N38": -1.07, "C39": 0.49, "C41": 0.51, "N43": -1.06, "C44": 0.34, "C46": 0.03, "C50": 0.02}, "work_function_eV": {"the_layer_alone": 4.3, "with_it": 3.44}, "moment_of_the_cell_μB": 0.92, "wavenumbers_cm-1": "33i 50 54 62 69 72 83 87 99 101 110 125 131 143 145 158 161 174 181 190 201 208 211 218 223 233 238 241 246 248 255 278 293 312 320 342 360 390 393 405 411 437 440 451 457 500 507 533 554 599 604 666 699 719 778 785 814 852 860 866 867 892 897 904 905 917 921 921 928 932 933 947 1000 1002 1057 1073 1089 1091 1094 1107 1121 1124 1142 1144 1145 1152 1159 1172 1190 1236 1259 1285 1289 1294 1296 1314 1319 1335 1339 1340 1344 1346 1356 1357 1359 1364 1366 1386 1412 1415 1421 1422 1424 1428 1431 1433 1435 1437 1439 1445 1447 1449 1458 1464 1471 1516 1541 2837 2853 2927 2927 2931 2933 2933 2943 2947 2949 2957 2982 2988 2989 2992 2994 2998 3004 3008 3011 3013 3019 3020 3021 3028 3030 3034 3037 3045 3055 3058 3073", "to_the_nearest_spectators_Å": ["H27–H(l) 2.29", "H37–N(l) 2.58"], "structure_Å": "Ni1 0.00 0.00 3.11; C2 3.38 0.58 3.82; H3 2.64 0.31 4.59; H4 3.45 1.67 3.77; H5 4.36 0.18 4.13; C6 3.00 -0.05 2.49; H7 3.78 0.21 1.75; C8 2.97 -1.57 2.67; H9 2.45 -2.09 1.84; H10 2.45 -1.83 3.60; H11 4.00 -1.95 2.71; N12 1.69 0.49 1.93; C13 1.64 1.93 2.05; H14 2.55 2.51 1.88; C15 0.45 2.52 2.32; H16 0.40 3.62 2.38; N17 -0.68 1.75 2.46; C18 -1.80 2.31 3.26; H19 -1.53 2.12 4.31; C20 -3.07 1.50 3.02; H21 -3.51 1.72 2.04; H22 -3.82 1.73 3.79; H23 -2.83 0.43 3.08; C24 -2.04 3.81 3.14; H25 -1.17 4.41 3.44; H26 -2.32 4.09 2.11; H27 -2.87 4.09 3.81; C28 0.63 -4.21 3.43; H29 0.57 -4.98 2.64; H30 1.68 -3.92 3.54; H31 0.28 -4.67 4.36; C32 -0.25 -3.03 3.00; H33 0.03 -2.76 1.96; C34 -1.72 -3.42 2.99; H35 -1.88 -4.30 2.34; H36 -2.05 -3.68 4.02; H37 -2.35 -2.60 2.61; N38 -0.09 -1.79 3.78; C39 0.07 -1.90 5.09; H40 0.11 -2.87 5.59; C41 0.19 -0.69 5.80; H42 0.29 -0.68 6.89; N43 0.17 0.42 5.08; C44 0.26 1.70 5.82; H45 0.25 2.49 5.05; C46 1.55 1.86 6.63; H47 2.44 1.85 5.99; H48 1.65 1.07 7.38; H49 1.52 2.82 7.16; C50 -0.96 1.89 6.74; H51 -0.99 2.92 7.11; H52 -0.89 1.21 7.61; H53 -1.90 1.67 6.21; Si(s) 1.50 0.05 0.08; H(l) -5.05 4.56 3.29; N(l) -4.75 -2.71 1.67"}}, "notes": ["The two faces' tops are bound in unlike ways, so their difference includes a change of path.", "In RPBE the reactant lies above the free molecule at this structure, so barriers and rates from that state mean little there."], "doubts": ["The barrier to getting through the layer from the gas has no estimate here, and may be what limits this step."], "run_times": ["a search for a fragment's layers with the learned potential PET-MAD (228 atoms): 10,190 s on 16 vCPUs (Intel Xeon).", "anneals by molecular dynamics, and relaxations with a learned potential, and not DFT (138 atoms): 122 s on one shared H100.", "relaxations with a learned potential, and not DFT (138 atoms): 2 s on one shared H100.", "rev-vdW-DF2 relaxation of a slab in our DFT code, 4 runs (138 atoms): 197 to 777 s each on 16 vCPUs (AMD EPYC, Intel Xeon).", "rev-vdW-DF2 single point on a slab in our DFT code, with a search for lower electronic states, 3 runs (138 atoms): 89 to 1,428 s each on 16 vCPUs (Intel Xeon).", "a search for a fragment's poses with the learned potential PET-MAD (173 atoms): 2,710 s on 16 vCPUs (Intel Xeon).", "a search for a step's saddles with the learned potential PET-MAD, 3 runs (173 to 191 atoms): 4,578 to 9,375 s each on 16 vCPUs (AMD EPYC, Intel Xeon).", "a search for a fragment's poses among spectators with the learned potential PET-MAD (191 atoms): 1,141 s on 16 vCPUs (Intel Xeon).", "rev-vdW-DF2 search for a saddle and its ends in our DFT code, with the learned potential PET-MAD choosing the steps, 2 runs (191 atoms): 3,449 to 8,559 s each on 16 vCPUs (AMD EPYC, Intel Xeon).", "r²SCAN+rVV10 single point on a slab in our DFT code, with a search for lower electronic states (138 atoms): 282 s on 16 vCPUs (AMD EPYC).", "optB88-vdW single point on a slab in our DFT code, with a search for lower electronic states (138 atoms): 174 s on 16 vCPUs (Intel Xeon).", "RPBE single point on a slab in our DFT code, with a search for lower electronic states (138 atoms): 86 s on 16 vCPUs (AMD EPYC).", "rev-vdW-DF2 single point on a slab in our DFT code, with a search for lower electronic states (191 atoms): 736 s on 32 vCPUs (Intel Xeon).", "r²SCAN+rVV10 single point on a slab in our DFT code, with a search for lower electronic states (191 atoms): 851 s on 32 vCPUs (Intel Xeon).", "optB88-vdW single point on a slab in our DFT code, with a search for lower electronic states (191 atoms): 278 s on 32 vCPUs (AMD EPYC).", "RPBE single point on a slab in our DFT code, with a search for lower electronic states (191 atoms): 608 s on 32 vCPUs (Intel Xeon).", "rev-vdW-DF2 force constants of an adsorbate by finite differences in our DFT code, 9 runs (191 atoms): 2,526 to 3,998 s each on 16 vCPUs (Intel Xeon)."]}